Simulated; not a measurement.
{"formula": "Sc5Ni9Si7", "space_group": "P-6", "property": "optical response and colour of a metal", "method": {"name": "r²SCAN", "program": "dft", "known_error": "In our tests on 21 metals, its reflectance near 633 nm missed the measured one by 4 percentage points in the median, but by 19 to 28 in copper, TiN and AuAl₂, and in an earlier test by 38 in VN."}, "notes": ["The spectrum is that of independent particles, without local fields or spin–orbit coupling. The free electrons' damping isn't calculated, but taken as 0.1 eV. The transitions between bands are smeared by 0.1 eV, and their lifetimes, which would smooth peaks and dips, are left out.", "A reflectance is a flat surface's at normal incidence, and the colour is that of its mirror reflection in daylight. They and ε are means over polarisations. The film is free-standing and has that mean ε, and the sunlight is AM1.5G. The sphere is far smaller than the wavelength, and a value for a range is a mean over photon energy.", "The lowest plasmon is taken as the first energy at which ε₁ rises through zero with an ε₂ under 2, or under 5 if that zero is sharp. The strongest peak of energy loss can lie far higher. Over 8 eV ε₁ often grazes zero, so the plasmon can be many eV wide, and another zero could have counted. Its energy hasn't been tested against measurement."], "structure": {"cell": {"a": 9.355, "c": 3.766}, "sites": [["Sc", "1a", 0, 0, 0], ["Sc", "1d", "1/3", "2/3", 0.5], ["Sc", "3j", 0.4351, 0.2127, 0], ["Ni", "3j", 0.1129, 0.7342, 0], ["Ni", "3k", 0.0313, 0.2779, 0.5], ["Ni", "3k", 0.4927, 0.4551, 0.5], ["Si", "1f", "2/3", "1/3", 0.5], ["Si", "3j", 0.0911, 0.4781, 0], ["Si", "3k", 0.2337, 0.2187, 0.5]], "relaxed_in": "r²SCAN", "starting_structure": "a guess, made by putting other elements into another crystal's structure, and relaxing or resizing it with learned potentials"}, "values": {"unscreened_plasma_energy_of_free_electrons_eV": 1.35, "least_unscreened_plasma_energy_over_polarisations_eV": 1.21, "polarisation_of_plasmon_and_onset": "along c", "lowest_plasmon_eV": 17.94, "interband_onset_eV": null, "reflectance_percent": {"450 nm": 48, "550 nm": 52, "633 nm": 53, "650 nm": 53}, "permittivity_at_633_nm": {"ε1": 1.7, "ε2": 20}, "interband_ε2": {"0.5 eV": 26, "0.75 eV": 33, "1 eV": 44, "1.25 eV": 41, "1.5 eV": 32, "2 eV": 20, "3 eV": 14, "5 eV": 7.9}, "colour_CIELAB": {"L*": 77, "a*": 1, "b*": 3, "C*": 4}, "sunlight_absorbed_by_an_opaque_piece_percent": 45, "daylight_through_a_10_nm_film_percent": 25, "width_of_hyperbolic_range_eV": 0.0, "absorption_of_a_small_sphere_in_water_um2_per_um3": {"400 to 700 nm": 15, "700 to 1350 nm": 4.1}, "mean_interband_ε2_from_800_to_2500_nm": 37}, "ground_state": {"method": "r²SCAN", "program": "dft", "energy_above_hull_meV_per_atom": 11, "magnetic_order": "none"}, "notes_on_the_results": {"notes": ["The free electrons' plasma energy is 1.35 eV (1.2 across c and 1.6 along c). The plasmon is given for light polarised along c, where the crystal conducts best. That polarisation's ε₁ first rises through zero at 0.24 eV, but with an ε₂ of 61 that is too damped to count as a plasmon. The lowest zero that is sharp, or has little loss, is the plasmon at 17.94 eV.", "Up to 8 eV, the mean ε₂ of the transitions between bands has a local peak of 45 at 1.1 eV. For light polarised along c, the ε₂ of the transitions between bands is already over 1 at 0.3 eV, the lowest energy that is looked at, so no onset is given. A clear window, in which it stays under 1 just above the plasmon, is looked for only where the plasmon lies under 5 eV.", "At 633 nm, by axis, ε is −0.34 + 21i across c and 5.7 + 18i along c. Depending on the polarisation, it reflects 55% across c and 48% along c, a contrast of 7 points.", "The absorption of a small sphere of it in water has no strong, clear peak between 0.5 and 5 eV, but rises to 55 μm² per μm³ by 5 eV. The sphere's plasmon needs ε₁ near −3.5 and a small ε₂.", "From 1.46 eV to 2.28 eV, ε₁ is negative for one polarisation and positive for another, and that is the widest of several such stretches. But to count as hyperbolic it has to be larger in size than ε₂ in both, and no such range is 0.05 eV wide. Within that stretch it comes nearest at 1.65 eV, where ε is −3.1 + 27i across c and 2.5 + 22i along c."]}, "run_times": {"this_property": ["r²SCAN single point with independent-particle optics (21 atoms, 300 k-points, 282 bands, k·p interpolation between the k-points): 2.4 min on 16 vCPUs (Intel Xeon)."]}}